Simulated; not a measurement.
{"material": "amorphous B₀.₆Si₀.₄O₁.₄₆N₀.₁₆ on 4H-SiC", "family": "amorphous insulators on GaN and silicon carbide", "design": {"channel": "4H-SiC", "host": "B", "guest": "Si", "share": 0.4, "nitrogen": 0.1}, "what": "one cell of amorphous B₀.₆Si₀.₄O₁.₄₆N₀.₁₆", "formula": "B30N8O73Si20", "method": "Quenched from the melt with the learned potential PET-MAD, which also gave the vibrations, and relaxed with its cell in r²SCAN (our DFT code). The gap with vibrations is from one snapshot, so its difference from the gap at rest is noisy. A gap is at Γ. It passes over one filled level for every 20 anions, and up to as many empty ones that are spread over fewer than ten atoms. The optical permittivity is from r²SCAN in VASP.", "check_against_measurements": {"summary": "Barriers for holes were compared with 18 photoemission values from three groups, mostly of simple oxides on GaN. A change of insulator within one group's values was 0.63 eV off, against 1.03 eV for predicting no change, but among the metal oxides alone it was hardly better than predicting no change. Barriers for electrons failed the same check (1.6 eV off, no better than no change), and oxynitrides, the interface's own dipole and the other properties are unchecked.", "properties": {"barrier for holes": {"bar": "missed, with an error in a change of 0.63 eV, where 0.5 was allowed and predicting no change gives 1.03", "least_change_taken_as_resolved": "0.65 eV"}}, "failed": {"barrier for electrons": "an error in a change of 1.63 eV, against a bar of 0.50 and 1.60 for predicting no change"}}, "known_limit": "Against 12 measured cases on GaN and SiC, ten of this method's conduction edges were within about 0.8 eV, as often high as low. MgO's was about 3 eV too low, and that of an oxide of Al and Ti 1.5 eV too high. So a change in the barrier for electrons between insulators was no better than predicting none.", "caveats": ["By our own rule, a cell is partly crystallised if its cations' strongest Bragg peak is over half a perfect crystal's. Glassy ones have 0.15 to 0.4 of it, and some lie between.", "The hybrid's gaps of these glasses can miss those of real films by about 2 eV either way. Silica's is 9.9 eV against a measured 8.9 (Afanas'ev and Stesmans, 2000), and MgO's barriers on GaN are 2.3 eV for holes and 0.1 for electrons, against a measured 1.2 and 2.8 (Supardan and colleagues, 2019)."], "quench_ps": 13.8, "partly_crystallised": false, "density_g_cm3": 1.939, "optical_permittivity_zz": 2.16, "gap_ev": {"r2scan": 5.776, "hse06": 6.723, "dielectric_dependent_pbe0": 9.436, "dielectric_dependent_pbe0_with_vibrations": 9.224}, "cations": {"B": {"anions_around": 2.9, "median_bond_angstrom": 1.368}, "Si": {"anions_around": 4.0, "median_bond_angstrom": 1.62}}, "largest_force_left_ev_angstrom": 0.048, "structure_from_learned_potential": {"lattice_angstrom": [[12.347, 0.0, 0.0], [0.0, 12.347, 0.0], [0.0, 0.0, 12.347]], "sites_fractional": [["O", 0.5785, 0.0139, 0.3168], ["O", 0.7129, 0.6865, 0.3883], ["B", 0.672, 0.6853, 0.0096], ["O", 0.8749, 0.5212, 0.1413], ["O", 0.8838, 0.6957, 0.8227], ["B", 0.217, 0.7378, 0.3896], ["O", 0.0664, 0.8113, 0.8451], ["O", 0.3927, 0.6566, 0.6174], ["O", 0.1111, 0.2799, 0.3022], ["B", 0.1505, 0.9199, 0.4718], ["O", 0.7461, 0.9272, 0.3435], ["B", 0.3726, 0.9465, 0.1474], ["O", 0.9035, 0.3564, 0.5345], ["B", 0.5487, 0.5884, 0.8803], ["O", 0.5921, 0.746, 0.0546], ["B", 0.3084, 0.8739, 0.7909], ["O", 0.5903, 0.2176, 0.3827], ["Si", 0.857, 0.9847, 0.6866], ["B", 0.6425, 0.4494, 0.2752], ["O", 0.4085, 0.0851, 0.8938], ["B", 0.4588, 0.2773, 0.7427], ["B", 0.2919, 0.3446, 0.0813], ["B", 0.6413, 0.9235, 0.3073], ["B", 0.4986, 0.097, 0.6238], ["O", 0.7938, 0.0376, 0.1923], ["O", 0.1546, 0.8275, 0.4101], ["B", 0.7698, 0.6882, 0.4852], ["O", 0.0227, 0.6945, 0.6651], ["O", 0.2001, 0.1224, 0.9523], ["Si", 0.1186, 0.6436, 0.0316], ["B", 0.3635, 0.7289, 0.5382], ["O", 0.5126, 0.4887, 0.9055], ["O", 0.5682, 0.5808, 0.4575], ["O", 0.9189, 0.873, 0.7093], ["O", 0.4253, 0.0526, 0.5523], ["N", 0.2576, 0.9207, 0.8844], ["O", 0.1602, 0.5811, 0.1381], ["O", 0.6015, 0.0544, 0.623], ["Si", 0.38, 0.6567, 0.7482], ["B", 0.987, 0.4288, 0.5307], ["Si", 0.9377, 0.177, 0.8376], ["Si", 0.8753, 0.6039, 0.0399], ["O", 0.0869, 0.1381, 0.1342], ["Si", 0.6793, 0.2946, 0.438], ["O", 0.3229, 0.014, 0.0756], ["Si", 0.0851, 0.4037, 0.3354], ["B", 0.0383, 0.5853, 0.6536], ["N", 0.629, 0.5003, 0.637], ["O", 0.2365, 0.9574, 0.5304], ["O", 0.9762, 0.5261, 0.5839], ["O", 0.8257, 0.2356, 0.8766], ["O", 0.7749, 0.6886, 0.0496], ["O", 0.5283, 0.3044, 0.0153], ["O", 0.1414, 0.5685, 0.9261], ["B", 0.7706, 0.2149, 0.9693], ["Si", 0.5651, 0.8495, 0.1272], ["O", 0.3114, 0.5536, 0.7898], ["O", 0.2486, 0.276, 0.1464], ["O", 0.0742, 0.4111, 0.4656], ["O", 0.2917, 0.697, 0.4611], ["O", 0.6248, 0.9583, 0.083], ["N", 0.6161, 0.1672, 0.1667], ["Si", 0.1444, 0.8594, 0.9397], ["O", 0.3111, 0.764, 0.7804], ["Si", 0.6235, 0.2916, 0.1026], ["B", 0.1792, 0.5871, 0.2471], ["Si", 0.3555, 0.9443, 0.5798], ["O", 0.6895, 0.4049, 0.3665], ["Si", 0.9485, 0.0474, 0.4688], ["O", 0.4213, 0.1528, 0.2819], ["N", 0.4669, 0.1635, 0.7166], ["O", 0.7934, 0.2305, 0.4437], ["B", 0.3397, 0.0789, 0.2755], ["O", 0.8614, 0.0057, 0.5575], ["O", 0.7453, 0.1096, 0.9969], ["O", 0.0586, 0.9792, 0.4778], ["O", 0.7349, 0.9715, 0.7327], ["O", 0.6465, 0.622, 0.9227], ["O", 0.8614, 0.537, 0.9266], ["O", 0.1783, 0.759, 0.0169], ["N", 0.7212, 0.6436, 0.5788], ["Si", 0.3008, 0.0369, 0.9473], ["O", 0.0885, 0.9525, 0.0144], ["B", 0.6327, 0.6126, 0.371], ["B", 0.6368, 0.0172, 0.7222], ["B", 0.9301, 0.5245, 0.2378], ["Si", 0.1665, 0.1992, 0.2177], ["O", 0.1778, 0.491, 0.3033], ["N", 0.0265, 0.2639, 0.7873], ["N", 0.338, 0.4122, 0.0171], ["O", 0.9831, 0.1225, 0.9492], ["O", 0.8784, 0.7205, 0.4714], ["B", 0.8914, 0.2546, 0.4904], ["Si", 0.6951, 0.0656, 0.1097], ["N", 0.9453, 0.6192, 0.301], ["B", 0.815, 0.9999, 0.2946], ["O", 0.4958, 0.656, 0.8095], ["O", 0.6393, 0.319, 0.5596], ["B", 0.8462, 0.5915, 0.832], ["O", 0.9724, 0.4274, 0.272], ["O", 0.1135, 0.5339, 0.715], ["O", 0.9136, 0.0831, 0.7495], ["B", 0.729, 0.5594, 0.665], ["Si", 0.1907, 0.5157, 0.8186], ["O", 0.4178, 0.3061, 0.8405], ["O", 0.3506, 0.9403, 0.712], ["B", 0.5879, 0.3904, 0.627], ["O", 0.5668, 0.0209, 0.8095], ["O", 0.99, 0.667, 0.0403], ["Si", 0.974, 0.7691, 0.7619], ["O", 0.7367, 0.2977, 0.0348], ["O", 0.1914, 0.383, 0.8292], ["O", 0.6157, 0.3908, 0.187], ["Si", 0.4478, 0.3814, 0.9442], ["O", 0.6024, 0.835, 0.2532], ["B", 0.9172, 0.6742, 0.3835], ["O", 0.3624, 0.9712, 0.2551], ["O", 0.9056, 0.0333, 0.346], ["O", 0.4967, 0.3607, 0.6793], ["O", 0.9693, 0.1767, 0.4926], ["B", 0.1092, 0.3209, 0.8078], ["O", 0.408, 0.8316, 0.5374], ["O", 0.6233, 0.559, 0.2749], ["B", 0.6246, 0.5788, 0.552], ["B", 0.4784, 0.089, 0.8095], ["O", 0.4354, 0.8626, 0.1144], ["O", 0.2351, 0.1115, 0.2853], ["O", 0.1994, 0.6849, 0.294], ["Si", 0.0881, 0.0847, 0.0137], ["O", 0.7955, 0.539, 0.7481], ["Si", 0.5522, 0.1383, 0.2868]]}, "structure_after_r2scan": {"lattice_angstrom": [[12.766, -0.159, -0.056], [-0.159, 12.004, -0.037], [-0.056, -0.037, 12.107]], "sites_fractional": [["O", 0.5814, 0.0117, 0.3192], ["O", 0.7262, 0.6835, 0.3831], ["B", 0.6763, 0.6758, 0.0069], ["O", 0.8761, 0.5042, 0.145], ["O", 0.8998, 0.6706, 0.8178], ["B", 0.2028, 0.7449, 0.3916], ["O", 0.055, 0.8234, 0.8452], ["O", 0.3814, 0.6549, 0.6153], ["O", 0.132, 0.2777, 0.3235], ["B", 0.146, 0.9321, 0.4767], ["O", 0.7406, 0.9219, 0.3496], ["B", 0.3802, 0.9363, 0.1454], ["O", 0.8952, 0.3666, 0.5249], ["B", 0.5501, 0.5917, 0.8737], ["O", 0.599, 0.7289, 0.0621], ["B", 0.3029, 0.876, 0.7893], ["O", 0.5877, 0.2223, 0.3783], ["Si", 0.8532, 0.9809, 0.6973], ["B", 0.6445, 0.4538, 0.2703], ["O", 0.4112, 0.0829, 0.8959], ["B", 0.4547, 0.2792, 0.7384], ["B", 0.2988, 0.3532, 0.0888], ["B", 0.6389, 0.9182, 0.3131], ["B", 0.5007, 0.096, 0.6223], ["O", 0.7925, 0.0406, 0.2017], ["O", 0.1434, 0.8357, 0.4153], ["B", 0.7785, 0.6863, 0.4836], ["O", 0.0349, 0.7058, 0.6626], ["O", 0.2134, 0.1332, 0.9603], ["Si", 0.11, 0.6416, 0.0295], ["B", 0.348, 0.7283, 0.5369], ["O", 0.5149, 0.4918, 0.9096], ["O", 0.5705, 0.5994, 0.455], ["O", 0.8949, 0.8572, 0.7132], ["O", 0.4285, 0.0551, 0.5462], ["N", 0.2488, 0.9259, 0.8799], ["O", 0.1531, 0.578, 0.1369], ["O", 0.5981, 0.0495, 0.6241], ["Si", 0.3783, 0.656, 0.749], ["B", 0.9828, 0.4339, 0.5337], ["Si", 0.9437, 0.1817, 0.8384], ["Si", 0.8729, 0.5873, 0.0405], ["O", 0.1015, 0.1489, 0.1428], ["Si", 0.6766, 0.2987, 0.4376], ["O", 0.3273, 0.0039, 0.0752], ["Si", 0.0908, 0.4021, 0.3437], ["B", 0.0482, 0.5935, 0.6522], ["N", 0.6211, 0.5095, 0.6373], ["O", 0.2363, 0.9734, 0.5246], ["O", 0.9765, 0.5293, 0.5954], ["O", 0.8326, 0.234, 0.8743], ["O", 0.7756, 0.6721, 0.0497], ["O", 0.5154, 0.3017, 0.0169], ["O", 0.1374, 0.5687, 0.9203], ["B", 0.7702, 0.2122, 0.9619], ["Si", 0.5696, 0.8379, 0.1297], ["O", 0.3141, 0.5493, 0.7973], ["O", 0.2635, 0.2882, 0.1647], ["O", 0.0704, 0.4153, 0.4743], ["O", 0.2689, 0.697, 0.4665], ["O", 0.6368, 0.9455, 0.0864], ["N", 0.618, 0.1629, 0.1596], ["Si", 0.1376, 0.8676, 0.9386], ["O", 0.312, 0.7633, 0.7859], ["Si", 0.6182, 0.2896, 0.0925], ["B", 0.172, 0.5923, 0.2477], ["Si", 0.3505, 0.9506, 0.5744], ["O", 0.6896, 0.4123, 0.3656], ["Si", 0.9468, 0.0483, 0.4752], ["O", 0.4284, 0.1474, 0.2718], ["N", 0.4699, 0.1629, 0.7171], ["O", 0.7844, 0.2306, 0.4434], ["B", 0.3479, 0.071, 0.2731], ["O", 0.8633, 0.0091, 0.5676], ["O", 0.7564, 0.1045, 0.9993], ["O", 0.0581, 0.9912, 0.4926], ["O", 0.7336, 0.9827, 0.7394], ["O", 0.6495, 0.6278, 0.9077], ["O", 0.8556, 0.5161, 0.9262], ["O", 0.1641, 0.7639, 0.018], ["N", 0.7268, 0.6471, 0.5787], ["Si", 0.3033, 0.0394, 0.9482], ["O", 0.0888, 0.9657, 0.0138], ["B", 0.6365, 0.6209, 0.367], ["B", 0.6359, 0.0197, 0.7264], ["B", 0.9374, 0.5086, 0.2393], ["Si", 0.1835, 0.2031, 0.2304], ["O", 0.1763, 0.4982, 0.311], ["N", 0.0152, 0.2701, 0.7627], ["N", 0.3373, 0.4189, 0.0154], ["O", 0.0041, 0.1542, 0.954], ["O", 0.8855, 0.7145, 0.4724], ["B", 0.8818, 0.26, 0.4847], ["Si", 0.7005, 0.0615, 0.1112], ["N", 0.9543, 0.6058, 0.3043], ["B", 0.8122, 0.9937, 0.302], ["O", 0.494, 0.6583, 0.804], ["O", 0.6364, 0.3227, 0.561], ["B", 0.8479, 0.5704, 0.8278], ["O", 0.9852, 0.4111, 0.2684], ["O", 0.1308, 0.5455, 0.7026], ["O", 0.9232, 0.0661, 0.771], ["B", 0.7255, 0.558, 0.6634], ["Si", 0.1931, 0.5165, 0.8146], ["O", 0.4109, 0.3108, 0.8352], ["O", 0.3443, 0.9433, 0.7085], ["B", 0.581, 0.3961, 0.6236], ["O", 0.5684, 0.0235, 0.8155], ["O", 0.9847, 0.6547, 0.038], ["Si", 0.9712, 0.766, 0.7605], ["O", 0.7193, 0.297, 0.0122], ["O", 0.1834, 0.3795, 0.8206], ["O", 0.6237, 0.3915, 0.1795], ["Si", 0.4427, 0.3846, 0.9435], ["O", 0.5967, 0.8252, 0.2612], ["B", 0.923, 0.6647, 0.3846], ["O", 0.3677, 0.9593, 0.2556], ["O", 0.9053, 0.0168, 0.3526], ["O", 0.4892, 0.3636, 0.6699], ["O", 0.9591, 0.184, 0.4869], ["B", 0.0997, 0.3221, 0.792], ["O", 0.394, 0.8331, 0.5301], ["O", 0.6202, 0.5641, 0.2698], ["B", 0.6257, 0.5907, 0.5512], ["B", 0.4813, 0.0894, 0.8125], ["O", 0.4458, 0.857, 0.1085], ["O", 0.2484, 0.1055, 0.2879], ["O", 0.1883, 0.697, 0.2899], ["Si", 0.1001, 0.1007, 0.0173], ["O", 0.7893, 0.5233, 0.744], ["Si", 0.5547, 0.1362, 0.2817]]}, "run_times": ["r²SCAN and HSE06 on the channel's crystal in our DFT code (8 atoms): 8 s on 16 vCPUs (Intel Xeon).", "melt, quench and vibrations of the glass with PET-MAD, 6 runs (131 atoms): 1,328 to 3,482 s each on 4 vCPUs (AMD EPYC, Intel Xeon).", "r²SCAN relaxation of the glass in our DFT code, 6 runs (131 atoms): 194 to 590 s each on 16 vCPUs (Intel Xeon).", "levels of the glass in our DFT code, once with HSE06 and twice with dielectric-dependent PBE0, 6 runs (131 atoms): 362 to 572 s each on 16 vCPUs (Intel Xeon).", "melt and quench of the insulator on the channel with PET-MAD, 10 runs (297 atoms): 783 to 3,584 s each on 16 vCPUs (AMD EPYC, Intel Xeon).", "r²SCAN relaxation of the stack in our DFT code, 10 runs (393 atoms): 177 to 588 s each on 16 vCPUs (Intel Xeon)."]}